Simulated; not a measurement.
{"formula": "KEuSiS4", "space_group": "P2_1", "property": "relaxed structure and ground state", "method": {"name": "PBE0", "program": "dft", "in_general": "The crystal is relaxed with density functional theory in a plane-wave PAW code, using PBE0, a hybrid functional with a quarter of exact exchange, with spin. DFT starts from a learned potential's guess (PET-MAD or PET-OMat) where that lies near the starting structure, and from the starting structure too where the guess goes far. A few collinear magnetic orders are tried wherever a moment survives, and the relaxation keeps the starting symmetry unless such an order lowers it. All this is at 0 K, for perfectly ordered crystals, without zero-point energy, spin–orbit coupling, a Hubbard U or long-range dispersion forces. Here r²SCAN relaxes each crystal first and searches its magnetic orders. PBE0 then relaxes it again on a coarser k-mesh, and its energy is corrected to the usual mesh by the change that r²SCAN shows between the two. In HSE06, where we tested it, that leaves an error of about 2 meV per atom in an insulator, and up to 20 in a metal. Where both functionals give a crystal no moments and a gap of over 0.15 eV, and r²SCAN shows that the coarser mesh displaces its structure, that is corrected in the same way."}, "notes": ["Eu's 4f electrons are in the valence. Functionals often place such levels poorly, and we haven't tested PBE0 on them."], "caution": "Some of these results are doubtful; see the notes after them.", "values": {"volume_Å3_per_atom": 25.85, "density_g_per_cm3": 3.19, "formation_energy_eV_per_atom": -1.391, "band_gap_eV": 1.87, "least_direct_gap_eV": 1.89, "magnetic_order": "ferromagnetic", "net_spin_moment_μB_per_formula_unit": 6.0, "largest_atomic_spin_moment_μB": 6.13}, "structure": {"cell": {"a": 6.528, "b": 6.682, "c": 8.672, "beta": 106.88}, "sites": [["K", "2a", 0.2281, 0, 0.4327], ["Eu", "2a", 0.2674, 0.0299, 0.9469], ["Si", "2a", 0.2779, 0.4859, 0.1749], ["S", "2a", 0.0826, 0.4327, 0.9362], ["S", "2a", 0.0834, 0.484, 0.3296], ["S", "2a", 0.4856, 0.758, 0.7785], ["S", "2a", 0.4653, 0.7504, 0.1997]], "relaxed_in": "PBE0", "starting_structure": "a measured one from the Crystallography Open Database", "before_relaxation": {"space_group": "P2_1", "cell": {"a": 6.426, "b": 6.582, "c": 8.566, "beta": 107.83}, "sites": [["K", "2a", 0.2251, 0, 0.434], ["Eu", "2a", 0.2701, 0.02, 0.9493], ["Si", "2a", 0.2835, 0.4871, 0.18], ["S", "2a", 0.0858, 0.441, 0.9343], ["S", "2a", 0.0884, 0.4863, 0.3355], ["S", "2a", 0.4795, 0.751, 0.7733], ["S", "2a", 0.4811, 0.7504, 0.2095]]}}, "measured": ["Measured at 170 K: a = 6.426 Å, b = 6.582 Å, c = 8.566 Å and β = 107.83° (Evenson and Dorhout, Inorganic Chemistry, 2001; COD 4319634). The relaxed volume is 5.0% larger. In the measured cell, the relaxed fractional coordinates put every atom within 0.11 Å of its measured place."], "notes_on_the_results": {"notes": ["Relaxed KEuSiS₄: space group P2_1, 14 atoms in the primitive cell, 25.85 Å³ per atom, 3.19 g/cm³", "Neighbours: K has 8 S at 3.28 to 3.64 Å [1 more S at 4.37 Å]. Eu has 7 S at 2.81 to 2.95 Å. Si has 4 S (1 at 2.10 and 3 at 2.12 Å) [SiS₄ tetrahedron, angles 102 to 115°]. S1 has 1 Si at 2.12 Å, 2 Eu at 2.83 and 2.94 Å and 1 K at 3.28 Å. S2 has 1 Si at 2.10 Å, 1 Eu at 2.81 Å and 3 K (1 at 3.29, 1 at 3.41 and 1 at 3.62 Å). S3 and S4 have 1 Si at 2.12 Å, 2 Eu at 2.85 to 2.95 Å and 2 K at 3.33 to 3.64 Å. The shortest Eu–Si distance is 3.42 Å and K–Si 3.95 Å.", "Formation energy: −1.391 eV per atom, from bcc K (space group Im-3m), distorted bcc Eu (space group Cmme, antiferromagnetic in the lowest state that our search found in PBE0), Si (space group Fd-3m) and orthorhombic S₈ (space group Fddd).", "A moment of about 6 μB marks Eu as trivalent, or nearly so. The real trivalent ion has no moment in its ground state, since its orbital moment, which is left out here, cancels its spin. Functionals also tend to put its one empty majority-spin 4f level too low, which can make a gap far too narrow.", "Magnetism: ferromagnetic, with a net moment of 6.00 μB per formula unit (μ₀M = 0.386 T). The moments within atomic spheres, whose radii are about 0.4 of each atom's shortest bond and so grow with it, are Eu 6.13, S1 −0.04, S3 −0.03, S4 −0.04 μB. r²SCAN's lowest order has no gap, so the orders were also searched in r²SCAN with a U, and its best with opposed spins was then relaxed in PBE0, as were parallel spins. In PBE0 it lies 0.1 meV per Eu below them, which is too little to rank them. In r²SCAN itself, the best order with opposed spins lies within 0.1 meV per Eu of parallel spins.", "PBE0 began from r²SCAN's result, and ran on a coarser k-mesh. r²SCAN makes this crystal a metal, unlike PBE0, so it can't correct the energy for that mesh, which may leave it off by a few meV per atom.", "r²SCAN had relaxed the crystal to 25.85 Å³ per atom.", "The first relaxation, in r²SCAN, ended with no gap, so PBE0 was also started from the starting structure. That start ended within 4 meV per atom of the first, which is too near to rank them on these k-meshes. The first one's result is given.", "Band gap (PBE0): 1.87 eV, indirect, from Γ to a point near k = (0, 0.29, 0.5). Both edges belong to the majority spin. The least direct gap within one spin is 1.89 eV, at the zone-boundary point k = (0, 0, 0.5). Here k is in the reciprocal axes of the conventional cell. On this structure r²SCAN has no gap."], "on_the_method": {"caveats": ["A moment of about 6 μB marks Eu as trivalent, or nearly so. The real trivalent ion has no moment in its ground state, since its orbital moment, which is left out here, cancels its spin. Functionals also tend to put its one empty majority-spin 4f level too low, which can make a gap far too narrow."]}}, "run_times": {"this_calculation": ["r²SCAN single point, 4 runs (14 atoms, spin-polarised): from 20 s (30 k-points) to 71 s (48 k-points) on 4 vCPUs, summing to 2.5 min.", "r²SCAN single point, 40 runs (spin-polarised): from 10 s (14 atoms, 96 k-points, light settings) to 4.2 min (28 atoms, 120 k-points) on 16 vCPUs, summing to 29 min.", "r²SCAN relaxation (14 atoms, 120 k-points, spin-polarised, 6 steps): 73 s on 16 vCPUs (Intel Xeon).", "r²SCAN+U single point, 12 runs (14 atoms, spin-polarised): from 16 s to 35 s (both of those: 36 k-points, light settings) on 4 vCPUs, summing to 4.9 min.", "r²SCAN+U single point, 29 runs (spin-polarised): from 7 s (14 atoms, 36 k-points, light settings) to 67 s (28 atoms, 63 k-points) on 16 vCPUs, summing to 8.6 min.", "r²SCAN+U search for the lowest filling of the orbitals, 2 runs (14 atoms, 12 k-points, spin-polarised, light settings): 2.0 to 3.0 min each on 4 vCPUs.", "r²SCAN+U search for the lowest filling of the orbitals, 2 runs (28 atoms, 9 k-points, spin-polarised, light settings): 36 s to 1.8 min each on 16 vCPUs.", "PBE0 single point, 7 runs (spin-polarised): from 1.8 min (14 atoms, 48 k-points) to 7.7 min (28 atoms, 24 k-points) on 32 vCPUs, summing to 22 min.", "PBEsol+U single point, 6 runs (spin-polarised): from 28 s (14 atoms, 12 k-points) to 1.7 min (28 atoms, 9 k-points) on 4 vCPUs (Intel Xeon), summing to 6.5 min.", "PBEsol+U search for the lowest filling of the orbitals, 6 runs (spin-polarised, light settings): from 98 s (14 atoms, 12 k-points) to 17 min (28 atoms, 9 k-points) on 4 vCPUs, summing to 52 min.", "PBE0 single point, 6 runs (spin-polarised): from 10 min (14 atoms, 48 k-points) to 85 min (28 atoms, 24 k-points) on 32 vCPUs, summing to 3.9 h.", "PBE0 relaxation, 6 runs (spin-polarised): from 4.2 min (14 atoms, 48 k-points, 6 steps) to 14 min (28 atoms, 24 k-points, 5 steps) on 32 vCPUs, summing to 52 min.", "PBEsol+U single point, 6 runs (spin-polarised): from 9 s (14 atoms, 12 k-points) to 40 s (28 atoms, 9 k-points) on 4 vCPUs (AMD EPYC), summing to 2.1 min.", "r²SCAN single point with band energies, 3 runs (14 atoms, 240 k-points, spin-polarised): from 34 s (bands at 19 k-points) to 70 s (bands at 29 k-points) on 16 vCPUs, summing to 2.6 min.", "PBE0 single point with band energies (14 atoms, 54 k-points, bands at 4 k-points, spin-polarised): 2.8 min on 32 vCPUs (AMD EPYC).", "Together these used 183 vCPU-hours."]}}